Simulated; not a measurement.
{"material": "amorphous Hf₀.₈Zr₀.₂O₂ on monolayer MoTe₂", "family": "amorphous insulators on monolayer channels", "design": {"channel": "MoTe2", "host": "Hf", "guest": "Zr", "share": 0.2, "nitrogen": 0}, "what": "one periodic stack of amorphous Hf₀.₈Zr₀.₂O₂ and monolayer MoTe₂, with two interfaces", "formula": "Hf36Mo12Zr9H8O94Te24", "method": "A stack is periodic, with one perfect trigonal prismatic sheet of 12 formula units between the two faces of a film of the insulator. The film was melted and quenched alone by the learned potential PET-MAD, with every mass set to 25 u, and four hydrogens on each face, which extra anions balance (two H₂O in an oxide). Restraints kept it within 21 Å, the anions apart, and each hydrogen on an anion near its face. That potential, with D3's dispersion, laid the sheet on the film and set the stack's height. Then r²SCAN+rVV10 relaxed its atoms for up to about eight steps at Γ, and r²SCAN at one other k-point lined up the sheet and the film's middle by the potentials at their atoms. The insulator's edges are medians over 6 cells of the glass alone, which PET-MAD quenched and r²SCAN relaxed. They are from PBE0 with 1/ε∞ of exact exchange, in one snapshot of PET-MAD's zero-point and 300 K vibrations. The sheet is cut from the 2H crystal, as r²SCAN+rVV10 relaxes that. Its edges are the free sheet's in HSE06, each moved as spin–orbit coupling moves r²SCAN's. The code is our DFT code, but for the crystal, the spin–orbit shifts and the glass's ε∞, which are VASP's.", "check_against_measurements": {"summary": "This method failed its check, against 20 barriers for holes by photoemission on MoS₂ and WS₂ of one or more layers. A change of insulator was 1.31 eV off (root mean square), where 0.5 was allowed and predicting no change gives 1.28. The values were 1.0 eV off, and the worst, one each of TiO₂ and ZnO, 2.5 eV. Three changes of channel on silica were 0.95 eV off, against 0.57. Six conduction edges by internal photoemission were from 0.4 eV too low to 1.4 eV too high. These figures are from before hydrogen was tethered to the anions in the melt. The channel's gap, which the barrier for electrons subtracts, is unchecked, as are the density, the permittivity and the bonds.", "properties": {}}, "caveats": ["The barriers rest on the dipoles of the film's faces, which the potential and the assumed amount of hydrogen set, and the standard errors leave that out. The potential feels no long-range field, and nothing keeps a film unpolarised. So a stack's barriers are for the film's middle, between faces whose own can differ by 2 eV. An insulator that is grown on a sheet may meet it quite differently, and its screening of the sheet's gap isn't included.", "A stack has a gap if r²SCAN gives it over 0.3 eV at its one k-point. The others are averaged in, and the mean is unsound if they are the majority.", "By our own rule, a cell is partly crystallised if its cations' strongest Bragg peak is over half a perfect crystal's. Glassy ones have 0.15 to 0.4 of it, and some lie between.", "The hybrid's gaps of these glasses can miss those of real films by about 2 eV either way. Silica's is 9.9 eV against a measured 8.9 (Afanas'ev and Stesmans, 2000).", "The quick quench leaves defects in some films, such as molecules of water, or silicon with under four anions."], "this_stack": {"electron_barrier_ev": 1.592, "hole_barrier_ev": 3.102, "r2scan_gap_at_one_k_point_ev": 1.521}, "mean_of_all_stacks": {"electron_barrier_ev": 1.819, "hole_barrier_ev": 2.875, "percent_with_a_gap": 100.0}, "partly_crystallised": false, "strongest_bragg_peak_of_the_cations": 0.359, "closest_pair_across_without_hydrogen": {"atoms": "Te–O", "angstrom": 3.03}, "hydrogens_on_no_anion": 0, "quench_ps": 13.8, "structure_from_learned_potential": {"lattice_angstrom": [[12.271, 0.0, 0.0], [-6.135, 10.627, 0.0], [0.0, 0.0, 23.058]], "sites_fractional": [["Mo", 0.1652, 0.63, 0.0748], ["Te", 0.8319, 0.299, 0.995], ["Te", 0.8301, 0.2944, 0.1516], ["Mo", 0.3315, 0.9634, 0.073], ["Te", 0.9967, 0.6286, 0.9983], ["Te", 0.9988, 0.6304, 0.1532], ["Mo", 0.1661, 0.1314, 0.0724], ["Te", 0.8315, 0.7904, 0.9962], ["Te", 0.8318, 0.7989, 0.1511], ["Mo", 0.3326, 0.4634, 0.0741], ["Te", 0.9997, 0.1312, 0.9934], ["Te", 0.9951, 0.1274, 0.1477], ["Mo", 0.4978, 0.7956, 0.0719], ["Te", 0.1668, 0.463, 0.9966], ["Te", 0.1637, 0.4617, 0.1518], ["Mo", 0.4976, 0.2973, 0.0737], ["Te", 0.1645, 0.9631, 0.9955], ["Te", 0.1677, 0.9667, 0.1512], ["Mo", 0.6643, 0.6283, 0.0748], ["Te", 0.3328, 0.2984, 0.9948], ["Te", 0.3308, 0.2961, 0.1521], ["Mo", 0.8311, 0.9614, 0.07], ["Te", 0.4998, 0.6285, 0.9955], ["Te", 0.4976, 0.631, 0.1517], ["Mo", 0.6653, 0.1304, 0.072], ["Te", 0.3294, 0.7952, 0.9948], ["Te", 0.3336, 0.7981, 0.151], ["Mo", 0.8305, 0.4626, 0.0755], ["Te", 0.497, 0.1303, 0.9951], ["Te", 0.4993, 0.1305, 0.1503], ["Mo", 0.9998, 0.7973, 0.0747], ["Te", 0.6649, 0.4632, 0.9966], ["Te", 0.6634, 0.4621, 0.1529], ["Mo", 0.9971, 0.297, 0.0726], ["Te", 0.6639, 0.9624, 0.9932], ["Te", 0.6664, 0.9621, 0.1477], ["Hf", 0.4983, 0.4115, 0.4008], ["Zr", 0.6627, 0.8262, 0.6263], ["O", 0.4548, 0.3507, 0.6946], ["O", 0.8256, 0.5588, 0.8275], ["O", 0.6081, 0.5677, 0.7558], ["O", 0.649, 0.0938, 0.2514], ["Hf", 0.8087, 0.4214, 0.6542], ["O", 0.8956, 0.6313, 0.3565], ["O", 0.8485, 0.5143, 0.5714], ["O", 0.6214, 0.8191, 0.8106], ["Hf", 0.5336, 0.2178, 0.6779], ["O", 0.1332, 0.4668, 0.5547], ["O", 0.4388, 0.7723, 0.5968], ["O", 0.4212, 0.1156, 0.3091], ["O", 0.9769, 0.4976, 0.6942], ["O", 0.6703, 0.8399, 0.5365], ["O", 0.4494, 0.8192, 0.7165], ["Zr", 0.216, 0.9609, 0.6291], ["Hf", 0.6454, 0.4524, 0.8057], ["O", 0.478, 0.1353, 0.7583], ["O", 0.4721, 0.0325, 0.6553], ["O", 0.1364, 0.5964, 0.8745], ["Hf", 0.9017, 0.2344, 0.4062], ["Hf", 0.1003, 0.6819, 0.7039], ["Hf", 0.992, 0.0055, 0.5942], ["O", 0.0347, 0.7748, 0.4332], ["O", 0.3973, 0.3447, 0.5766], ["Hf", 0.3293, 0.0864, 0.3814], ["O", 0.5425, 0.2841, 0.5108], ["Hf", 0.9715, 0.0244, 0.3276], ["O", 0.2145, 0.0363, 0.797], ["O", 0.8465, 0.0846, 0.341], ["O", 0.2056, 0.0223, 0.4682], ["O", 0.1702, 0.0994, 0.3603], ["O", 0.7149, 0.2255, 0.6741], ["O", 0.0214, 0.8806, 0.2923], ["Hf", 0.1311, 0.5275, 0.3594], ["O", 0.0849, 0.4203, 0.442], ["O", 0.1882, 0.2423, 0.4974], ["Hf", 0.6895, 0.9149, 0.3787], ["O", 0.0885, 0.6402, 0.5176], ["O", 0.374, 0.5813, 0.8665], ["O", 0.586, 0.3037, 0.3925], ["O", 0.3329, 0.832, 0.4915], ["Hf", 0.3438, 0.2011, 0.7687], ["O", 0.6647, 0.3082, 0.8595], ["O", 0.3703, 0.2393, 0.4341], ["O", 0.3277, 0.8908, 0.8274], ["O", 0.039, 0.7467, 0.6408], ["O", 0.941, 0.9214, 0.4007], ["O", 0.2806, 0.6757, 0.3918], ["O", 0.6272, 0.3693, 0.6169], ["O", 0.67, 0.388, 0.7264], ["O", 0.5479, 0.5184, 0.4804], ["Zr", 0.1628, 0.8407, 0.4983], ["Hf", 0.6649, 0.4697, 0.5312], ["O", 0.5293, 0.8136, 0.4375], ["O", 0.2655, 0.4384, 0.6447], ["Hf", 0.6217, 0.2067, 0.4615], ["O", 0.9975, 0.0528, 0.7864], ["Zr", 0.4661, 0.9542, 0.5793], ["O", 0.364, 0.6002, 0.5089], ["O", 0.6671, 0.5951, 0.5886], ["O", 0.7818, 0.8737, 0.3063], ["O", 0.1781, 0.4235, 0.3143], ["O", 0.2414, 0.8804, 0.7037], ["O", 0.1307, 0.4275, 0.7382], ["Hf", 0.0743, 0.7725, 0.3453], ["O", 0.8709, 0.2463, 0.4943], ["Hf", 0.8321, 0.7116, 0.4211], ["Zr", 0.399, 0.9385, 0.7474], ["Zr", 0.5997, 0.1616, 0.3185], ["O", 0.9355, 0.4054, 0.3672], ["Hf", 0.0529, 0.9329, 0.7562], ["O", 0.4611, 0.3282, 0.8231], ["O", 0.0477, 0.7602, 0.7697], ["Hf", 0.3998, 0.8554, 0.406], ["Hf", 0.7775, 0.4325, 0.3691], ["O", 0.1839, 0.1288, 0.5932], ["O", 0.0487, 0.1933, 0.3965], ["Zr", 0.3419, 0.2004, 0.5228], ["Hf", 0.3806, 0.6493, 0.6826], ["O", 0.6868, 0.5388, 0.3905], ["O", 0.9447, 0.0203, 0.5116], ["O", 0.7727, 0.0356, 0.4426], ["Hf", 0.076, 0.075, 0.4512], ["O", 0.2576, 0.8328, 0.587], ["O", 0.1961, 0.6633, 0.7736], ["O", 0.0565, 0.8806, 0.558], ["O", 0.6535, 0.6074, 0.8636], ["Hf", 0.6153, 0.5189, 0.672], ["O", 0.8392, 0.1271, 0.7665], ["Hf", 0.8487, 0.7221, 0.8505], ["Hf", 0.2914, 0.2877, 0.6481], ["O", 0.0642, 0.9714, 0.673], ["O", 0.7249, 0.2084, 0.3902], ["Hf", 0.882, 0.6996, 0.5941], ["Hf", 0.5577, 0.6944, 0.4852], ["O", 0.0246, 0.7902, 0.8807], ["Hf", 0.2215, 0.521, 0.8149], ["O", 0.8365, 0.9028, 0.8738], ["Hf", 0.9496, 0.4424, 0.5227], ["O", 0.1077, 0.6497, 0.3108], ["O", 0.0959, 0.1831, 0.2775], ["O", 0.806, 0.5916, 0.6693], ["O", 0.6904, 0.7561, 0.4179], ["O", 0.6533, 0.9915, 0.6117], ["O", 0.8805, 0.0827, 0.6027], ["Hf", 0.5263, 0.6377, 0.8183], ["O", 0.783, 0.4066, 0.4701], ["Hf", 0.7992, 0.1174, 0.6775], ["O", 0.7487, 0.9323, 0.6995], ["O", 0.3297, 0.1329, 0.6756], ["Hf", 0.797, 0.9428, 0.7878], ["O", 0.914, 0.3609, 0.6019], ["O", 0.2522, 0.8923, 0.3771], ["O", 0.4661, 0.06, 0.4238], ["Zr", 0.7708, 0.0538, 0.5291], ["Hf", 0.2299, 0.305, 0.344], ["Hf", 0.1519, 0.7592, 0.8385], ["O", 0.545, 0.6556, 0.6613], ["O", 0.5534, 0.9445, 0.3476], ["O", 0.8368, 0.8343, 0.6148], ["O", 0.6088, 0.0743, 0.5203], ["Hf", 0.2575, 0.6684, 0.5556], ["O", 0.405, 0.3596, 0.3255], ["O", 0.9905, 0.2349, 0.68], ["Hf", 0.0524, 0.2397, 0.7672], ["O", 0.2127, 0.2435, 0.7353], ["O", 0.8164, 0.6604, 0.5025], ["O", 0.2099, 0.6252, 0.6473], ["O", 0.8611, 0.8127, 0.7755], ["Zr", 0.0855, 0.4191, 0.6517], ["O", 0.3541, 0.0555, 0.5613], ["O", 0.1144, 0.3399, 0.8387], ["O", 0.3211, 0.4272, 0.4132], ["Hf", 0.2262, 0.4197, 0.4853], ["O", 0.7114, 0.3416, 0.2961], ["O", 0.3782, 0.5731, 0.7578], ["H", 0.7643, 0.7905, 0.2958], ["H", 0.0621, 0.2292, 0.2579], ["H", 0.626, 0.0083, 0.2603], ["H", 0.9992, 0.8533, 0.2525], ["H", 0.1205, 0.5682, 0.9141], ["H", 0.742, 0.3125, 0.8717], ["H", 0.5956, 0.2235, 0.8642], ["H", 0.9196, 0.9662, 0.886]]}, "structure_after_r2scan": {"lattice_angstrom": [[12.271, 0.0, 0.0], [-6.135, 10.627, 0.0], [0.0, 0.0, 23.058]], "sites_fractional": [["Mo", 0.1551, 0.5851, 0.0734], ["Te", 0.8197, 0.2529, 0.9929], ["Te", 0.8201, 0.2518, 0.1506], ["Mo", 0.3196, 0.9162, 0.0733], ["Te", 0.9845, 0.5842, 0.9977], ["Te", 0.9846, 0.5835, 0.1506], ["Mo", 0.1562, 0.0863, 0.0731], ["Te", 0.82, 0.7475, 0.9947], ["Te", 0.8181, 0.751, 0.1502], ["Mo", 0.3175, 0.4153, 0.0726], ["Te", 0.9883, 0.0865, 0.9955], ["Te", 0.982, 0.0818, 0.1476], ["Mo", 0.4851, 0.7512, 0.0717], ["Te", 0.1541, 0.4198, 0.994], ["Te", 0.1521, 0.417, 0.1509], ["Mo", 0.4846, 0.2531, 0.0719], ["Te", 0.1562, 0.9201, 0.9955], ["Te", 0.1547, 0.9192, 0.151], ["Mo", 0.6534, 0.5822, 0.0725], ["Te", 0.3186, 0.2513, 0.9931], ["Te", 0.3201, 0.2518, 0.1518], ["Mo", 0.8158, 0.9141, 0.0703], ["Te", 0.4858, 0.5826, 0.9949], ["Te", 0.4858, 0.5838, 0.1498], ["Mo", 0.6556, 0.0856, 0.0715], ["Te", 0.3187, 0.7512, 0.9939], ["Te", 0.321, 0.7509, 0.1517], ["Mo", 0.8152, 0.4148, 0.0727], ["Te", 0.4855, 0.0843, 0.9946], ["Te", 0.4878, 0.0863, 0.1488], ["Mo", 0.9874, 0.7541, 0.0733], ["Te", 0.6511, 0.4168, 0.9934], ["Te", 0.6507, 0.4164, 0.1516], ["Mo", 0.9859, 0.2548, 0.0716], ["Te", 0.6507, 0.9168, 0.9925], ["Te", 0.6526, 0.9169, 0.1487], ["Hf", 0.5018, 0.4231, 0.4015], ["Zr", 0.6669, 0.84, 0.6276], ["O", 0.4579, 0.3607, 0.6956], ["O", 0.8253, 0.5712, 0.832], ["O", 0.6087, 0.5789, 0.7561], ["O", 0.6579, 0.1036, 0.2524], ["Hf", 0.8114, 0.4338, 0.656], ["O", 0.9, 0.6416, 0.359], ["O", 0.8521, 0.5262, 0.5728], ["O", 0.6225, 0.83, 0.8097], ["Hf", 0.5367, 0.2299, 0.6789], ["O", 0.1355, 0.4786, 0.5554], ["O", 0.4419, 0.7848, 0.5973], ["O", 0.4265, 0.1231, 0.3108], ["O", 0.981, 0.5098, 0.6941], ["O", 0.674, 0.8533, 0.5375], ["O", 0.4511, 0.829, 0.7169], ["Zr", 0.2185, 0.9714, 0.6303], ["Hf", 0.6463, 0.4656, 0.8078], ["O", 0.482, 0.1462, 0.7594], ["O", 0.4742, 0.0452, 0.6555], ["O", 0.1235, 0.5947, 0.8711], ["Hf", 0.9045, 0.2454, 0.4067], ["Hf", 0.1069, 0.6938, 0.7031], ["Hf", 0.9946, 0.0156, 0.5953], ["O", 0.0367, 0.7874, 0.4349], ["O", 0.4017, 0.3561, 0.5784], ["Hf", 0.3333, 0.0991, 0.3821], ["O", 0.5448, 0.2942, 0.5125], ["Hf", 0.9757, 0.0369, 0.3273], ["O", 0.2146, 0.0454, 0.7967], ["O", 0.8492, 0.0962, 0.3425], ["O", 0.2077, 0.0351, 0.4696], ["O", 0.1751, 0.1145, 0.3617], ["O", 0.718, 0.2377, 0.6763], ["O", 0.0302, 0.8962, 0.2935], ["Hf", 0.1346, 0.5401, 0.3609], ["O", 0.0909, 0.434, 0.4432], ["O", 0.1926, 0.2551, 0.4985], ["Hf", 0.6939, 0.926, 0.3799], ["O", 0.0922, 0.6526, 0.518], ["O", 0.3745, 0.5977, 0.8663], ["O", 0.5893, 0.316, 0.395], ["O", 0.3388, 0.8464, 0.4932], ["Hf", 0.3445, 0.2105, 0.7701], ["O", 0.6747, 0.3068, 0.8422], ["O", 0.374, 0.2512, 0.4356], ["O", 0.3238, 0.8978, 0.8275], ["O", 0.0417, 0.7578, 0.6416], ["O", 0.9453, 0.9344, 0.4008], ["O", 0.2827, 0.6892, 0.3943], ["O", 0.6308, 0.3803, 0.6176], ["O", 0.6732, 0.4022, 0.7269], ["O", 0.5508, 0.5295, 0.4813], ["Zr", 0.1667, 0.8534, 0.4986], ["Hf", 0.6668, 0.48, 0.5326], ["O", 0.5317, 0.8227, 0.4379], ["O", 0.2676, 0.4484, 0.6453], ["Hf", 0.6237, 0.2178, 0.4631], ["O", 0.9983, 0.0623, 0.7848], ["Zr", 0.4687, 0.9658, 0.5801], ["O", 0.3679, 0.6128, 0.51], ["O", 0.6698, 0.6061, 0.5892], ["O", 0.7862, 0.8865, 0.307], ["O", 0.1841, 0.439, 0.316], ["O", 0.2462, 0.8923, 0.7039], ["O", 0.1309, 0.4374, 0.7384], ["Hf", 0.0766, 0.7844, 0.3464], ["O", 0.8758, 0.2584, 0.4952], ["Hf", 0.8355, 0.7228, 0.4222], ["Zr", 0.401, 0.9481, 0.7494], ["Zr", 0.6046, 0.1661, 0.3191], ["O", 0.9389, 0.417, 0.369], ["Hf", 0.0517, 0.939, 0.7575], ["O", 0.4631, 0.3386, 0.8238], ["O", 0.0514, 0.7684, 0.7683], ["Hf", 0.4039, 0.8683, 0.408], ["Hf", 0.7798, 0.442, 0.3701], ["O", 0.1859, 0.1399, 0.5949], ["O", 0.0523, 0.2061, 0.3973], ["Zr", 0.3445, 0.2118, 0.524], ["Hf", 0.3831, 0.6585, 0.6835], ["O", 0.6898, 0.551, 0.3908], ["O", 0.949, 0.0334, 0.5126], ["O", 0.7762, 0.0468, 0.4437], ["Hf", 0.0794, 0.0883, 0.4516], ["O", 0.2594, 0.843, 0.588], ["O", 0.202, 0.6745, 0.7727], ["O", 0.0586, 0.8913, 0.5586], ["O", 0.6474, 0.6134, 0.8642], ["Hf", 0.6182, 0.5308, 0.6732], ["O", 0.8405, 0.1394, 0.7676], ["Hf", 0.8453, 0.7333, 0.8563], ["Hf", 0.294, 0.2978, 0.6493], ["O", 0.0657, 0.9802, 0.6743], ["O", 0.7279, 0.2206, 0.3922], ["Hf", 0.8854, 0.711, 0.5946], ["Hf", 0.5624, 0.7067, 0.4867], ["O", 0.0256, 0.8021, 0.8782], ["Hf", 0.2221, 0.5303, 0.8154], ["O", 0.8326, 0.9115, 0.8756], ["Hf", 0.9525, 0.4542, 0.5239], ["O", 0.1124, 0.664, 0.3127], ["O", 0.0992, 0.1968, 0.2784], ["O", 0.8084, 0.6035, 0.6701], ["O", 0.6949, 0.7683, 0.4199], ["O", 0.6568, 0.0051, 0.6135], ["O", 0.8822, 0.0911, 0.604], ["Hf", 0.5262, 0.6493, 0.8186], ["O", 0.7854, 0.4175, 0.4721], ["Hf", 0.8021, 0.1291, 0.6784], ["O", 0.7536, 0.9449, 0.7007], ["O", 0.3318, 0.1437, 0.6773], ["Hf", 0.7994, 0.954, 0.7893], ["O", 0.9151, 0.3705, 0.6027], ["O", 0.2539, 0.9043, 0.3805], ["O", 0.4681, 0.0718, 0.4259], ["Zr", 0.7754, 0.0662, 0.53], ["Hf", 0.2334, 0.3181, 0.3446], ["Hf", 0.1488, 0.7642, 0.8384], ["O", 0.5482, 0.6681, 0.6614], ["O", 0.5588, 0.9604, 0.3506], ["O", 0.8394, 0.845, 0.6157], ["O", 0.6118, 0.0844, 0.521], ["Hf", 0.2612, 0.6806, 0.5563], ["O", 0.4078, 0.3697, 0.3266], ["O", 0.9933, 0.2444, 0.6799], ["Hf", 0.0548, 0.2497, 0.7674], ["O", 0.2161, 0.2553, 0.7359], ["O", 0.8189, 0.6712, 0.5033], ["O", 0.2138, 0.6357, 0.6474], ["O", 0.8614, 0.8215, 0.7791], ["Zr", 0.087, 0.4289, 0.6522], ["O", 0.3559, 0.0662, 0.5621], ["O", 0.1186, 0.3487, 0.8386], ["O", 0.3251, 0.4388, 0.4148], ["Hf", 0.2306, 0.4325, 0.4868], ["O", 0.7148, 0.3488, 0.2984], ["O", 0.3795, 0.5802, 0.7577], ["H", 0.7692, 0.805, 0.2935], ["H", 0.0683, 0.241, 0.255], ["H", 0.6449, 0.0196, 0.2552], ["H", 0.0538, 0.9031, 0.2527], ["H", 0.0768, 0.5522, 0.9056], ["H", 0.7573, 0.3182, 0.8351], ["H", 0.6136, 0.2284, 0.8236], ["H", 0.9077, 0.9754, 0.8948]]}, "definitions": "The barrier for holes is the channel's valence edge less the insulator's, and that for electrons is the insulator's conduction edge less the channel's. By our own rule, the glass's valence edge passes over one filled level for every 20 anions, which in oxides usually puts it 0.2 to 0.7 eV under the highest, and with nitrogen can put it further. Its conduction edge passes over up to as many empty levels that are spread over fewer than ten atoms.", "run_times": ["r²SCAN and HSE06 on the channel in our DFT code, 2 runs (3 to 12 atoms): 17 to 235 s each on 16 vCPUs (AMD EPYC, Intel Xeon).", "melt, quench and vibrations of the glass with PET-MAD, 6 runs (105 atoms): 1,433 to 2,146 s each on 4 vCPUs (AMD EPYC).", "r²SCAN relaxation of the glass in our DFT code, 6 runs (105 atoms): 159 to 619 s each on 16 vCPUs (AMD EPYC, Intel Xeon).", "levels of the glass in our DFT code, once with HSE06 and twice with dielectric-dependent PBE0, 6 runs (105 atoms): 418 to 557 s each on 16 vCPUs (AMD EPYC).", "melt and quench of the film with PET-MAD, 16 runs (147 atoms): 833 to 2,819 s each on 4 vCPUs (AMD EPYC, Intel Xeon).", "relaxation of the sheet on the film with PET-MAD and D3, 16 runs (183 atoms): 457 to 833 s each on 4 vCPUs (AMD EPYC).", "r²SCAN+rVV10 relaxation of the stack in our DFT code, 16 runs (183 atoms): 135 to 378 s each on 16 vCPUs (AMD EPYC, Intel Xeon)."]}